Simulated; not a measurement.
{"material": "rutile TiO₂ with 2 Al for Ti and 1 O vacancy in 32 formula units, in the lowest arrangement found, stress-free", "wanted": "its energy against competing phases", "series": ["rutile TiO₂ with n times 2 Al for Ti and 1 O vacancy, in the lowest arrangement found, stress-free: the share changes"], "method": "Plane-wave PAW DFT in VASP 6.6.1 (a patched build, r10), at 0 K and without spin, in a neutral periodic cell, Ti₃₀Al₂O₆₃. It has a cutoff of 600 eV, mostly the GW potentials, a correction for Pulay stress, and 4 k-points, moved a quarter of a step off Γ. The learned potential PET-MAD relaxed all 171 distinct arrangements of the added and missing atoms. It then searched for distortions from 222 shaken starts, and PBEsol relaxed its lowest 6 minima and went on from the lowest. The arrangements had two searches, of which the second and longer favoured symmetric ones, and replaced the first only if PBEsol put it 3 meV per formula unit lower. Each functional relaxed the atoms and the lattice itself, and went on downhill wherever a vibration at Γ was unstable, alone or with a strain, whose stiffness was taken from the learned potential. So only distortions with this cell's period were tried. Each other phase has its own search and relaxations, in a cell and on a k-mesh of its own. The corundum cell had no test of its vibrations in DFT. HSE06's energies are for the r²SCAN+rVV10 structures, as PBEsol's on a fine k-mesh plus the hybrid's change from it on a coarse one.", "definitions": "A formula unit is that of the undoped host, TiO₂, with its share of any added or missing atoms. Energies have no zero-point or thermal part, and no surfaces. A cell's framework is the bonds of the cations on Ti's sites, up to 1.3 times each one's mean length. The cell counts as its phase while it keeps most of the ideal framework's bonds, gains few others, and keeps roughly its shape, so it may be tilted, distorted, or rebuilt around a dopant. Coordinations are Hoppe's effective ones. Other compounds of these elements, which weren't tried, may lie lower.", "known_errors": ["Against measurements, where the first method is judged by marks that were set beforehand.", "The enthalpy from undoped rutile to anatase, brookite and α-PbO₂-type TiO₂, in r²SCAN+rVV10, PBEsol, the LDA and HSE06: 3 changes are off by 169%, 287%, 240% and 305% of their mean size (mark 50%); the sign is right in 0, 0, 0 and 0 of 3 (mark 100%). That misses.", "No energy of splitting has a check against measurements.", "Every method here puts undoped anatase, brookite and α-PbO₂-type TiO₂ below rutile, though all three are measured to lie above it.", "In four cases, finer k-meshes moved these energies by up to 1.5 meV per formula unit (6% of that difference), and HSE06's by up to 4 meV (1% of that one).", "A doped cell is one arrangement, and not an average over them. So the arrangement, and the cell's shape, can decide the sign of a change, and of a trend with the share.", "The learned potential slightly favours polar forms. Of the first 135 cells that were searched again from another seed, two ended lower, by 1 and 4 meV per formula unit. "], "a_formula_unit_could_split_into": {"rutile TiO₂": 0.937, "corundum Al₂O₃": 0.031}, "the anatase phase's energy over the rutile one's, in meV per formula unit": {"r²SCAN+rVV10": -5.4, "PBEsol": -59.5, "LDA": -30.6, "HSE06": -96.2, "methods_agree_on_the_sign": "yes"}, "its energy over the compounds into which it could split, in meV per formula unit": {"r²SCAN+rVV10": 59.6, "PBEsol": 49.8, "LDA": 59.0, "HSE06": 51.9, "methods_agree_on_the_sign": "yes"}, "changes": {"from": "rutile TiO₂, stress-free", "the anatase phase's energy over the rutile one's, in meV per formula unit": {"r²SCAN+rVV10": -1.1, "PBEsol": 3.3, "LDA": 4.0, "HSE06": -4.9, "methods_agree_on_the_sign": "no"}}, "each_phase_in_r²SCAN+rVV10": {"rutile": {"space_group": "Imm2", "a_b_c_A": [4.576, 4.576, 2.951], "volume_per_formula_unit_A3": 30.89, "mean_bond_A_and_coordination": {"Ti": [1.944, 5.8], "Al": [1.908, 6.0]}, "framework's_bonds": {"ideal": 189, "lost": 0, "new": 0}, "largest_shift_from_an_ideal_site_A": 0.34, "HSE06_gap_eV": 3.47}, "anatase": {"space_group": "C2/m", "a_b_c_A": [3.75, 3.796, 9.555], "volume_per_formula_unit_A3": 34.01, "mean_bond_A_and_coordination": {"Ti": [1.94, 5.9], "Al": [1.835, 4.9]}, "framework's_bonds": {"ideal": 189, "lost": 1, "new": 0}, "largest_shift_from_an_ideal_site_A": 1.22, "HSE06_gap_eV": 3.8}, "rutile TiO₂": {"space_group": "P4_2/mnm", "a_b_c_A": [4.584, 4.584, 2.951], "volume_per_formula_unit_A3": 31.0, "mean_bond_A_and_coordination": {"Ti": [1.954, 6.0]}, "framework's_bonds": {"ideal": 48, "lost": 0, "new": 0}, "largest_shift_from_an_ideal_site_A": 0.0, "HSE06_gap_eV": 3.4}, "corundum Al₂O₃": {"space_group": "R-3c", "a_b_c_A": [4.75, 4.75, 12.963], "volume_per_formula_unit_A3": 42.21, "mean_bond_A_and_coordination": {"Al": [1.899, 5.8]}, "framework's_bonds": {"ideal": 24, "lost": 0, "new": 0}, "largest_shift_from_an_ideal_site_A": 0.0, "HSE06_gap_eV": 8.2}}, "run_times": ["a search with the learned potential PET-MAD, 4 runs (10 to 95 atoms): 32 to 1,139 s each on 16 vCPUs (AMD EPYC, Intel Xeon).", "a search with the learned potential PET-MAD, 2 runs (95 atoms): 1,202 to 1,415 s each on 32 vCPUs (AMD EPYC).", "PBEsol relaxation in VASP, 37 runs (95 atoms): 682 to 3,152 s each on 32 vCPUs (AMD EPYC, Intel Xeon).", "PBEsol forces on displaced atoms in VASP, 93 runs (95 atoms): 2,474 to 7,891 s each on 32 vCPUs (AMD EPYC, Intel Xeon).", "a relaxation in VASP, with no result as it passed its time limit, 3 runs: 7,204 s each on 32 vCPUs (AMD EPYC, Intel Xeon).", "r²SCAN+rVV10 relaxation in VASP, 5 runs (95 atoms): 2,129 to 11,463 s each on 32 vCPUs (AMD EPYC, Intel Xeon).", "PBEsol permittivity and Born charges by perturbation theory in VASP, 3 runs (95 atoms): 11,098 to 12,822 s each on 32 vCPUs (AMD EPYC, Intel Xeon).", "r²SCAN+rVV10 forces on displaced atoms in VASP, 26 runs (95 atoms): 1,591 to 4,822 s each on 32 vCPUs (AMD EPYC, Intel Xeon).", "perturbation theory in VASP, with no result as it passed its time limit: 32,404 s on 32 vCPUs (Intel Xeon).", "r²SCAN+rVV10 relaxation under constant forces in VASP, 3 runs (95 atoms): 3,470 to 6,914 s each on 32 vCPUs (Intel Xeon).", "r²SCAN+rVV10 levels on a fine mesh in VASP (95 atoms): 1,998 s on 32 vCPUs (AMD EPYC).", "PBEsol relaxation under constant forces in VASP, 5 runs (95 atoms): 2,029 to 2,861 s each on 32 vCPUs (AMD EPYC).", "PBEsol levels on a fine mesh in VASP, 3 runs (95 atoms): 1,238 to 2,390 s each on 32 vCPUs (AMD EPYC, Intel Xeon).", "LDA relaxation in VASP, 4 runs (95 atoms): 602 to 2,135 s each on 32 vCPUs (AMD EPYC, Intel Xeon).", "LDA forces on displaced atoms in VASP, 13 runs (95 atoms): 1,344 to 7,388 s each on 32 vCPUs (AMD EPYC, Intel Xeon).", "LDA permittivity and Born charges by perturbation theory in VASP (95 atoms): 18,464 s on 32 vCPUs (AMD EPYC).", "LDA relaxation under constant forces in VASP, 2 runs (95 atoms): 5,047 to 6,198 s each on 32 vCPUs (Intel Xeon).", "LDA levels on a fine mesh in VASP (95 atoms): 2,559 s on 32 vCPUs (Intel Xeon).", "HSE06 single point in VASP, 4 runs (10 to 95 atoms): 59 to 8,032 s each on 32 vCPUs (AMD EPYC, Intel Xeon).", "dielectric-dependent hybrid single point in VASP (95 atoms): 8,293 s on 32 vCPUs (Intel Xeon).", "PBEsol relaxation in VASP, 6 runs (10 to 24 atoms): 11 to 577 s each on 16 vCPUs (AMD EPYC, Intel Xeon).", "PBEsol forces on displaced atoms in VASP, 8 runs (24 atoms): 512 to 931 s each on 16 vCPUs (AMD EPYC, Intel Xeon).", "r²SCAN+rVV10 relaxation in VASP, 2 runs (10 to 24 atoms): 203 to 1,492 s each on 16 vCPUs (AMD EPYC).", "PBEsol permittivity and Born charges by perturbation theory in VASP (24 atoms): 1,226 s on 16 vCPUs (AMD EPYC).", "r²SCAN+rVV10 forces on displaced atoms in VASP, 2 runs (24 atoms): 730 to 773 s each on 16 vCPUs (Intel Xeon).", "LDA relaxation in VASP, 2 runs (10 to 24 atoms): 18 to 877 s each on 16 vCPUs (AMD EPYC, Intel Xeon).", "LDA forces on displaced atoms in VASP (24 atoms): 286 s on 16 vCPUs (Intel Xeon).", "PBEsol levels on a fine mesh in VASP, 2 runs (10 to 24 atoms): 49 to 295 s each on 16 vCPUs (AMD EPYC, Intel Xeon)."]}